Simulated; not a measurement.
{"formula": "NiV2Te6", "space_group": "C2/m", "property": "magnetic moments under pressure", "method": {"name": "r²SCAN+rVV10, from cells of slightly less and more volume with the shape and atoms relaxed, at 0 K", "program": "dft", "known_error": "In our tests of r²SCAN on three strongly magnetic metals, the net moment's fall with pressure was within 12% of the measured one in two of them, but three times too small in YFe₂, and in 29 crystals whose d ln m/d ln V was 1 or more, another meta-GGA found no magnetic order in half, and typically differed by a factor of two in the rest."}, "notes": ["Its molecules, chains or layers are only weakly bound to one another, so the modulus, and any slope per GPa, is rough.", "The values leave out spin–orbit coupling.", "The remaining notes are on the crystal's structure and ground state.", "r²SCAN+rVV10 can give a metal moments that are too large, or that the real one lacks, and can choose the wrong order."], "caution": "The crystal's structure or ground state is in some doubt; see the notes after the results.", "structure": {"cell": {"a": 13.402, "b": 3.488, "c": 10.912, "beta": 117.54}, "sites": [["Ni", "2a", 0, 0, 0], ["V", "4i", 0.3274, 0, 0.7121], ["Te", "4i", 0, 0, 0.7718], ["Te", "4i", 0.2076, 0, 0.121], ["Te", "4i", 0.3382, 0, 0.4589]], "relaxed_in": "r²SCAN+rVV10", "starting_structure": "a guess, made by putting other elements into a structure that a learned potential had relaxed, and scaling its cell"}, "values": {"log_moment_slope_with_log_volume": 1.9, "hydrostatic_bulk_modulus_GPa": 30.7}, "ground_state": {"method": "r²SCAN+rVV10", "program": "dft", "energy_above_hull_meV_per_atom": 181, "magnetic_order": "antiferromagnetic"}, "notes_on_the_results": {"notes": ["With 2% less and more volume (steps of 0.02 in ln V), and the shape and atoms relaxed, in the same magnetic order, the pressure changes by +0.67 and −0.55 GPa, which is a bulk modulus of 30.7 GPa. Each 1% of volume changes a by 0.65%, b by 0.19% and c by 0.42%, and the angles too.", "The integral of the spin density's size, which is 0.28 μB per atom, changes by −3.89% when squeezed and by +3.71% when stretched, so d ln m/d ln V is 1.90.", "The remaining notes are on the crystal's structure and ground state.", "A non-collinear magnetic order, of which none was calculated, is likely to be lower."]}, "run_times": {"this_property": ["r²SCAN+rVV10 relaxation in a fixed cell, 9 runs (18 atoms, 192 k-points, spin-polarised): from 58 s (3 steps) to 4.2 min (4 steps) on 16 vCPUs, summing to 17 min."]}}